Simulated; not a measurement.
{"fragment": "Si2H6", "formula": "Si2H6", "face": "Ir(111)", "about": "Part of a network of reactions for the thermal atomic layer deposition of Ir on itself. The slab was cut from the crystal at rev-vdW-DF2's lattice (a = 3.859 Å), and is 11.1 Å thick, with its lowest 67% of atoms held. In rev-vdW-DF2's tests of this slab with Cl, CO and an adatom, a finer k-mesh than the energies' moved an energy of adsorption by up to 0.02 eV (1.0%), a wider cell (where the site was the same) by 0.05 eV (2.3%), and more held layers by 0.06 eV (2.9%), where the percentages are of those energies' mean size.", "method": "Plane-wave PAW DFT. rev-vdW-DF2 made the structures and vibrations, from starts that learned potentials proposed, and r²SCAN+rVV10, optB88-vdW and RPBE are single points on those structures. optB88-vdW is close kin to rev-vdW-DF2, so their agreement shows little, and RPBE has no dispersion, so it binds large fragments too weakly. A star marks what is adsorbed. Each fragment is alone in its cell on a clean face, where a film that grows is crowded and rough. Energies are electronic, with no zero-point energy unless they say so. The slab is Ir96, with its lowest 64 atoms held, in a cell of 1.03 nm² by 30 Å, with a dipole correction. Its k-mesh is 2×2 shifted for structures and 3×3 shifted for energies, which are extrapolated from a Gaussian smearing of 0.2 eV. Each energy had a search for lower electronic states. rev-vdW-DF2's also tested for a magnet, and the other methods have spin only where it found one. Free molecules and solids were relaxed in rev-vdW-DF2 too, in cells and meshes of their own, and each method has one cutoff for them and the slab. Atoms count as bonded within 1.22 times the sum of their covalent radii plus 0.1 Å, and hollows of different stacking aren't told apart. Wavenumbers are with the slab held still, so by the reduced mass the stretch of a bond to one of its atoms is too low, by up to about half where that atom is much the lighter.", "search": "The learned potential PET-MAD relaxed 40 starts, which were made by bringing the free molecule down onto the face, so a form that lies behind a barrier isn't among them. Another learned potential relaxed 96 more starts. DFT relaxed 2 of the proposed structures.", "known_errors": ["Against 9 binding energies of H, O and small molecules on Ru, Rh and Ir, derived from measurements, the mean absolute error was 0.33 eV (29% of the mean size) in rev-vdW-DF2, 0.49 (43%) in r²SCAN+rVV10, 0.33 (29%) in optB88-vdW and 0.29 (25%) in RPBE. In rev-vdW-DF2, all of them were too strong. RPBE's error is mostly that of NH₃ and two alkanes, which it binds too weakly or not at all. In rev-vdW-DF2, 7 differences between them of over 0.2 eV (0.61 on average) were 25% off, and 100% had the right sign. So rev-vdW-DF2 missed our pass mark (0.2 eV and 25%, with differences under 50% off and 85% right in sign). Trends between faces are barely tested. No measured case had a halogen, a precursor or a large ligand, or was on Mo or a compound.", "A random 75 early fragments were searched again, about three times as hard and from another seed. In rev-vdW-DF2 that found a state over 0.1 eV lower (3% of a mean formation energy) in 6 of them, by at most 0.8 eV. The larger ones among them had had about 50 to 65 starts on PET-MAD, where later ones have 112."], "first_starts_that_became_something_else_on_PET-MAD": {"2 SiH* + 4 H*": 21, "SiH3Si* + 3 H*": 9, "SiHSiH* + 4 H*": 4, "SiH2* + SiH* + 3 H*": 3, "others": 3}, "outcome": "No minimum was found in which it stays whole. In rev-vdW-DF2 the lowest of its starts relaxed to SiH2* + SiH* + 3 H*.", "run_times": ["a search for a fragment's poses with the learned potential PET-MAD (104 atoms): 441 s on 16 vCPUs (AMD EPYC).", "relaxations with a learned potential, and not DFT (104 atoms): 19 s on one shared H100.", "rev-vdW-DF2 relaxation of a slab, 3 runs (96 to 104 atoms): 58 to 471 s each on 16 vCPUs (AMD EPYC).", "rev-vdW-DF2 single point on a slab, with a search for lower electronic states, 2 runs (96 atoms): 37 to 456 s each on 16 vCPUs (AMD EPYC).", "r²SCAN+rVV10 single point on a slab, with a search for lower electronic states (96 atoms): 276 s on 16 vCPUs (AMD EPYC).", "optB88-vdW single point on a slab, with a search for lower electronic states (96 atoms): 70 s on 16 vCPUs (AMD EPYC).", "RPBE single point on a slab, with a search for lower electronic states (96 atoms): 52 s on 16 vCPUs (AMD EPYC)."]}